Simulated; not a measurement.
{"subject": "A step of wet etching: the Si–Ge bond of Si(GeH₃)F₂–GeH₃, attacked in water by HF, with 3 further water molecules", "context": "The cluster is a free molecule that stands for one site of SiGe, with no lattice to hold it. The etchant is met in dilute HF. Clusters and etchants are crossed systematically, so this needn't be a workable etch, and one step's rate isn't a film's etch rate.", "cluster_smiles": "F[Si:1](F)([GeH3])[GeH3:2]", "etchant_smiles": "[FH:3]", "numbered_atoms": "1 is the centre, 2 leaves it, and 3 or an atom like it attacks. Protons on N, O, S and halogens are free to move, so the names are of the starting forms.", "total_charge": 0, "method": {"search": "A learned potential (OrbMol-v2), with a correction for the solvent that we fitted to DFT, searched at random for the complexes, intermediates and saddles, with protons passing directly or by way of the other molecules. It kept only paths on which the named etchant breaks the named bond, though a water may bind the centre too, and which leave the cluster's other bonds whole. So an attack by another of the molecules, on another bond or on a capping group may be faster. Most of that search ran on a quicker network that we taught to copy the potential, which then refined the lowest. All structures are closed shells, so no path by way of radicals, or of the solid's own electrons and holes, was searched.", "structures_and_vibrations": "B3LYP-D4 in PySCF, in a C-PCM continuum of water with SMD's radii (but at least 2 Å for metals), then converged the lowest candidates, followed each saddle downhill to both its ends by relaxations in short steps, and gave the vibrations, by differences of its forces. Its basis is def2-SVP on H to F, and def2-TZVP on heavier atoms without the main groups' f functions, with diffuse functions on N, chalcogens and halogens. Every structure, vibration and energy here is from DFT or beyond. ", "energies": "Final energies are single points by PySCF, in the def2-TZVPD basis with density fitting, in SMD's continuum of water at 25 °C, with SMD18's radii for Br and I and at least 2 Å for each metal. Elements past Kr have def2's scalar-relativistic core potentials, and there is no other relativity, no spin–orbit coupling and no counterpoise correction. The second continuum is C-PCM, with 1.2 times the van der Waals radii (1.32 Å for H, and at least 2.4 Å for metals) and no surface tensions. The values in a vacuum are on the same structures. There most ions with two or more negative charges don't bind their last electrons, which only the basis holds in. CCSD(T) is a composite estimate of its basis limit in a vacuum, with ωB97M-V's solvation energy added: Hartree–Fock in quadruple zeta, MP2's correlation extrapolated from triple and quadruple zeta (both by PySCF), and Psi4's DLPNO-CCSD(T) less its local MP2 in triple zeta, with its normal cut-offs, but for a tight one on pairs and looser ones on triples. The bases are jun-cc-pV(n+d)Z for H, B to F and Al to Cl, cc-pwCVnZ for the d block, and aug-cc-pwCVnZ less its highest diffuse shell for the heavier p block, with core potentials from Cu on. The d block's outer cores and the heavier p block's d shells are correlated, and other cores are frozen. On 14 small reactions of ours, the local approximation was 0.014 eV (0.6% of their mean size) from canonical CCSD(T) on average, and at most 0.04 eV (3%), and bound every complex a little too weakly.", "charges_and_bond_orders": "Charges, Wiberg's bond orders (both in intrinsic atomic orbitals) and frontier levels are ωB97M-V's in SMD. Atoms are numbered by their lines in that point's own structure, and angles are in degrees.", "free_energies": "A free energy adds to each method's energy the zero-point and thermal terms of a rigid rotor and harmonic oscillator, with Grimme's free-rotor entropy for soft modes, at 1 mol/L. Each state is the lowest arrangement that was found for it, with no symmetry number or entropy of conformers, so values are for one bond. Changes of conformer and of hydrogen bonds, the moves of protons away from an intermediate's centre or within the reactants' and products' complexes, and a metal's uptake of water are all taken to be fast.", "barriers_and_rates": "The barrier is the largest rise in free energy along the path, from the separate reactants, their complex, or any intermediate that is reached before that rise's top. B3LYP-D4, with estimated thermal terms, judges which minima off the path are so reached. But where such a minimum seemed deep enough to raise the barrier, and its way in lay within about 30 kJ/mol of that top, ωB97M-V at 25 °C settles it for all methods. Every method's barrier is along the path that is lowest by ωB97M-V, which needn't be its own lowest. Rates are Eyring's, with no tunnelling or recrossing. The continuum is that of pure water at 25 °C at every temperature, which is a rough stand-in for a hot or concentrated bath, and its own entropy is counted in the energy. Bringing molecules together costs a gas's entropy here, so a barrier from the separate reactants probably grows too fast with temperature, by roughly 15 kJ/mol in 100 K, and these rates give no reliable activation energy."}, "known_errors": "These calculations missed their check against measurements, in every method. On 31 measured rates of molecules in water, ωB97M-V's barriers are 13 kJ/mol (17%) off on average, which is over a hundredfold in rate. It orders 49 of 53 clearly different pairs of molecules' rates rightly, but its differences are about as far off as the measured ones are large. Against 19 etch rates of Si, Ge and their compounds, each taken as one site's barrier, it's 27 kJ/mol (30%) off, and orders only 16 of 21 clear pairs rightly, so it doesn't predict selectivities. Its 22 activation energies are 30 kJ/mol (51%) too low on average. No molecule tested an oxidation, fluoride's attack on Si, or any bond of Si or Ge but Si–O, and nothing tested HfO₂, ZrO₂, a low-k film or any III–V compound but AlN. For bonds of Ge, ωB97M-V rightly makes SiGe slower than Si in TMAH, but with a barrier 40 kJ/mol (46%) too high. That of Ge in H₂O₂ is 57 (83%) too high, which wrongly makes it slower than Si there, though it really etches far faster. In our own tests, three new searches in place of the one, with an earlier and less thorough way of following them up, moved 102 barriers by 4 kJ/mol (6%) on average, 13 of them by over 10, and by at most 26. Converging and vibrating the structures again in a triple-zeta basis on every atom moved 21 smaller cases' barriers by 1.2 kJ/mol (1.4%) on average, and by at most 4. The forces leave out the grid's response. Adding it, on a finer grid, moved 34 structures' free energies by 0.3 kJ/mol on average (0.4% of a typical barrier), and by at most 3.", "separate_reactants": {"about": "The zero of every level is the cluster alone at 1 mol/L, and the etchant together with its waters at 1 mol/L, each in the continuum.", "cluster": {"centre": "Si2", "centre's_charge": 1.23, "centre's_neighbours": [{"atoms": "Si2–Ge5", "group": "GeH₃, which leaves", "length_ang": 2.396, "bond_order": 0.94, "charge": 0.19}, {"atoms": "Si2–F1", "group": "F", "length_ang": 1.631, "bond_order": 0.62, "charge": -0.59, "hydrogen_bonds_accepted": 0, "angle_from_the_leaving_atom": 109}, {"atoms": "Si2–F3", "group": "F", "length_ang": 1.631, "bond_order": 0.62, "charge": -0.59, "hydrogen_bonds_accepted": 0, "angle_from_the_leaving_atom": 108}, {"atoms": "Si2–Ge4", "group": "GeH₃", "length_ang": 2.396, "bond_order": 0.94, "charge": 0.19, "angle_from_the_leaving_atom": 119}], "highest_filled_eV": -9.366, "lowest_empty_eV": 1.004}, "etchant_with_its_waters": {"molecules": "HF + 3 H₂O", "highest_filled_eV": -11.694}}, "mechanism": "associative: the centre takes a new group, and the bond breaks afterwards", "lowest_path_found": [{"point": "the reactants' complex", "molecules": "Ge₂SiH₆F₂ + HF + 3 H₂O", "free_energy_at_25_C_kJ_per_mol": {"ωB97M-V": 25.9, "PBE0-D3(BJ)": 34.6, "r²SCAN-D4": 30.1, "LC-ωPBE-D3(BJ)": 29.1, "ωB97M-V in C-PCM": 25.9}, "energy_without_thermal_terms_by_ωB97M-V_kJ_per_mol": -27.7, "centre": "Si2", "centre's_charge": 1.21, "centre's_neighbours": [{"atoms": "Si2–Ge5", "group": "GeH₃, which leaves", "length_ang": 2.394, "bond_order": 0.94, "charge": 0.2}, {"atoms": "Si2–F1", "group": "F", "length_ang": 1.639, "bond_order": 0.6, "charge": -0.6, "hydrogen_bonds_accepted": 0, "angle_from_the_leaving_atom": 107}, {"atoms": "Si2–F3", "group": "F", "length_ang": 1.64, "bond_order": 0.6, "charge": -0.6, "hydrogen_bonds_accepted": 0, "angle_from_the_leaving_atom": 106}, {"atoms": "Si2–Ge4", "group": "GeH₃", "length_ang": 2.394, "bond_order": 0.94, "charge": 0.2, "angle_from_the_leaving_atom": 128}]}, {"point": "saddle 1", "what": "Between the two ends of its descents, Si2–F6 forms and H16 moves from F6 to O7.", "unstable_mode_per_cm": "156i", "that_mode_mostly_changes": ["Si2–F6", "F6–H16", "O7–H16"], "free_energy_at_25_C_kJ_per_mol": {"ωB97M-V": 29.6, "PBE0-D3(BJ)": 33.6, "r²SCAN-D4": 27.9, "LC-ωPBE-D3(BJ)": 31.3, "ωB97M-V in C-PCM": 35.7}, "energy_without_thermal_terms_by_ωB97M-V_kJ_per_mol": -19.9, "centre": "Si2", "centre's_charge": 1.21, "centre's_neighbours": [{"atoms": "Si2–Ge5", "group": "GeH₃, which leaves", "length_ang": 2.391, "bond_order": 0.94, "charge": 0.2}, {"atoms": "Si2–F1", "group": "F", "length_ang": 1.644, "bond_order": 0.6, "charge": -0.57, "hydrogen_bonds_accepted": 1, "angle_from_the_leaving_atom": 112}, {"atoms": "Si2–F3", "group": "F", "length_ang": 1.657, "bond_order": 0.57, "charge": -0.61, "hydrogen_bonds_accepted": 0, "angle_from_the_leaving_atom": 103}, {"atoms": "Si2–Ge4", "group": "GeH₃", "length_ang": 2.388, "bond_order": 0.94, "charge": 0.21, "angle_from_the_leaving_atom": 125}, {"atoms": "Si2–F6", "group": "F", "length_ang": 2.416, "bond_order": 0.14, "charge": -0.63, "hydrogen_bonds_accepted": 1, "angle_from_the_leaving_atom": 79}], "other_changing_bonds": [{"atoms": "F6–H16", "length_ang": 1.193, "bond_order": 0.36}, {"atoms": "O7–H16", "length_ang": 1.158, "bond_order": 0.47}]}, {"point": "intermediate 1", "what": "an adduct", "molecules": "Ge₂SiH₆F₃⁻ + H₃O⁺ + 2 H₂O", "free_energy_at_25_C_kJ_per_mol": {"ωB97M-V": 17.4, "PBE0-D3(BJ)": 22.3, "r²SCAN-D4": 15.8, "LC-ωPBE-D3(BJ)": 20.2, "ωB97M-V in C-PCM": 28.4}, "energy_without_thermal_terms_by_ωB97M-V_kJ_per_mol": -39.4, "centre": "Si2", "centre's_charge": 1.27, "centre's_neighbours": [{"atoms": "Si2–Ge5", "group": "GeH₃, which leaves", "length_ang": 2.4, "bond_order": 0.91, "charge": 0.14}, {"atoms": "Si2–F1", "group": "F", "length_ang": 1.671, "bond_order": 0.57, "charge": -0.58, "hydrogen_bonds_accepted": 1, "angle_from_the_leaving_atom": 115}, {"atoms": "Si2–F3", "group": "F", "length_ang": 1.719, "bond_order": 0.48, "charge": -0.65, "hydrogen_bonds_accepted": 0, "angle_from_the_leaving_atom": 93}, {"atoms": "Si2–Ge4", "group": "GeH₃", "length_ang": 2.396, "bond_order": 0.91, "charge": 0.16, "angle_from_the_leaving_atom": 127}, {"atoms": "Si2–F6", "group": "F", "length_ang": 1.833, "bond_order": 0.38, "charge": -0.62, "hydrogen_bonds_accepted": 1, "angle_from_the_leaving_atom": 89}], "imaginary_modes_counted_as_real_per_cm": ["19i"]}, {"point": "saddle 2", "what": "Between the two ends of its descents, Si2–Ge5 breaks.", "unstable_mode_per_cm": "87i", "that_mode_mostly_changes": ["Si2–Ge5"], "free_energy_at_25_C_kJ_per_mol": {"ωB97M-V": 62.0, "PBE0-D3(BJ)": 66.1, "r²SCAN-D4": 56.3, "LC-ωPBE-D3(BJ)": 80.9, "ωB97M-V in C-PCM": 76.2}, "energy_without_thermal_terms_by_ωB97M-V_kJ_per_mol": 11.5, "centre": "Si2", "centre's_charge": 1.6, "centre's_neighbours": [{"atoms": "Si2–Ge5", "group": "GeH₃, which leaves", "length_ang": 3.118, "bond_order": 0.26, "charge": -0.3}, {"atoms": "Si2–F1", "group": "F", "length_ang": 1.619, "bond_order": 0.62, "charge": -0.58, "hydrogen_bonds_accepted": 0, "angle_from_the_leaving_atom": 74}, {"atoms": "Si2–F3", "group": "F", "length_ang": 1.643, "bond_order": 0.58, "charge": -0.61, "hydrogen_bonds_accepted": 0, "angle_from_the_leaving_atom": 172}, {"atoms": "Si2–Ge4", "group": "GeH₃", "length_ang": 2.374, "bond_order": 0.93, "charge": 0.2, "angle_from_the_leaving_atom": 83}, {"atoms": "Si2–F6", "group": "F", "length_ang": 1.617, "bond_order": 0.62, "charge": -0.58, "hydrogen_bonds_accepted": 0, "angle_from_the_leaving_atom": 85}]}, {"point": "intermediate 2", "what": "an intermediate with the bond broken and a new group on the centre", "molecules": "GeSiH₃F₃ + GeH₃⁻ + H₃O⁺ + 2 H₂O", "free_energy_at_25_C_kJ_per_mol": {"ωB97M-V": 55.7, "PBE0-D3(BJ)": 64.4, "r²SCAN-D4": 51.2, "LC-ωPBE-D3(BJ)": 79.2, "ωB97M-V in C-PCM": 67.8}, "energy_without_thermal_terms_by_ωB97M-V_kJ_per_mol": 7.5, "centre": "Si2", "centre's_charge": 1.69, "centre's_neighbours": [{"atoms": "Si2–Ge5", "group": "GeH₃, which leaves", "length_ang": 4.826, "bond_order": 0, "charge": -0.36}, {"atoms": "Si2–F1", "group": "F", "length_ang": 1.604, "bond_order": 0.64, "charge": -0.57, "hydrogen_bonds_accepted": 0, "angle_from_the_leaving_atom": 40}, {"atoms": "Si2–F3", "group": "F", "length_ang": 1.606, "bond_order": 0.64, "charge": -0.58, "hydrogen_bonds_accepted": 0, "angle_from_the_leaving_atom": 116}, {"atoms": "Si2–Ge4", "group": "GeH₃", "length_ang": 2.373, "bond_order": 0.94, "charge": 0.2, "angle_from_the_leaving_atom": 79}, {"atoms": "Si2–F6", "group": "F", "length_ang": 1.615, "bond_order": 0.63, "charge": -0.58, "hydrogen_bonds_accepted": 0, "angle_from_the_leaving_atom": 131}], "imaginary_modes_counted_as_real_per_cm": ["20i"]}, {"point": "saddle 3", "what": "Between the two ends of its descents, H17 moves from O9 to O8 and H22 moves from O8 to Ge5.", "unstable_mode_per_cm": "449i", "that_mode_mostly_changes": ["O8–H17", "O9–H17"], "free_energy_at_25_C_kJ_per_mol": {"ωB97M-V": 51.5, "PBE0-D3(BJ)": 59.2, "r²SCAN-D4": 44.9, "LC-ωPBE-D3(BJ)": 73.7, "ωB97M-V in C-PCM": 61.6}, "energy_without_thermal_terms_by_ωB97M-V_kJ_per_mol": 8.2, "note": "By ωB97M-V, with the thermal terms, it lies under a neighbouring minimum, and so is no barrier from that side.", "centre": "Si2", "centre's_charge": 1.69, "centre's_neighbours": [{"atoms": "Si2–Ge5", "group": "GeH₃, which leaves", "length_ang": 4.826, "bond_order": 0, "charge": -0.35}, {"atoms": "Si2–F1", "group": "F", "length_ang": 1.604, "bond_order": 0.64, "charge": -0.57, "hydrogen_bonds_accepted": 0, "angle_from_the_leaving_atom": 40}, {"atoms": "Si2–F3", "group": "F", "length_ang": 1.606, "bond_order": 0.64, "charge": -0.58, "hydrogen_bonds_accepted": 0, "angle_from_the_leaving_atom": 116}, {"atoms": "Si2–Ge4", "group": "GeH₃", "length_ang": 2.373, "bond_order": 0.94, "charge": 0.2, "angle_from_the_leaving_atom": 79}, {"atoms": "Si2–F6", "group": "F", "length_ang": 1.616, "bond_order": 0.63, "charge": -0.59, "hydrogen_bonds_accepted": 0, "angle_from_the_leaving_atom": 132}], "other_changing_bonds": [{"atoms": "O8–H17", "length_ang": 1.245, "bond_order": 0.39}, {"atoms": "O8–H22", "length_ang": 1.027, "bond_order": 0.67}, {"atoms": "O9–H17", "length_ang": 1.176, "bond_order": 0.45}]}, {"point": "the products' complex", "molecules": "GeSiH₅OF₃ + GeH₄ + 2 H₂O", "free_energy_at_25_C_kJ_per_mol": {"ωB97M-V": -85.4, "PBE0-D3(BJ)": -63.2, "r²SCAN-D4": -80.5, "LC-ωPBE-D3(BJ)": -78.8, "ωB97M-V in C-PCM": -76.3}, "energy_without_thermal_terms_by_ωB97M-V_kJ_per_mol": -135.3, "centre": "Si2", "centre's_charge": 1.69, "centre's_neighbours": [{"atoms": "Si2–Ge5", "group": "GeH₄, which leaves", "length_ang": 4.324, "bond_order": 0, "charge": 0.39}, {"atoms": "Si2–F1", "group": "F", "length_ang": 1.642, "bond_order": 0.6, "charge": -0.6, "hydrogen_bonds_accepted": 0}, {"atoms": "Si2–F3", "group": "F", "length_ang": 1.703, "bond_order": 0.5, "charge": -0.65, "hydrogen_bonds_accepted": 0}, {"atoms": "Si2–Ge4", "group": "GeH₃", "length_ang": 2.389, "bond_order": 0.88, "charge": 0.12}, {"atoms": "Si2–F6", "group": "F", "length_ang": 1.699, "bond_order": 0.5, "charge": -0.65, "hydrogen_bonds_accepted": 0}, {"atoms": "Si2–O9", "group": "OH₂", "length_ang": 1.74, "bond_order": 0.56, "charge": -0.71, "hydrogen_bonds_accepted": 0}]}], "barrier": {"at_25_C_kJ_per_mol": {"ωB97M-V": 62.0, "PBE0-D3(BJ)": 66.1, "r²SCAN-D4": 56.3, "LC-ωPBE-D3(BJ)": 80.9, "ωB97M-V in C-PCM": 76.2}, "range_over_the_methods_kJ_per_mol": 24.6, "that_range_as_percent_of_ωB97M-V's_barrier": 40, "by_ωB97M-V_it_runs": "from the separate reactants to saddle 2", "its_parts_by_ωB97M-V_kJ_per_mol": {"energy_in_a_vacuum": 71.5, "the_continuum": -59.9, "zero_point_energy": 1.5, "thermal_enthalpy": 1.2, "minus_T_times_entropy": 47.8}, "the_same_rise_by_the_structures'_B3LYP-D4_kJ_per_mol": 86.5}, "rates": [{"celsius": 25, "barrier_by_ωB97M-V_kJ_per_mol": 62.0, "log10_of_the_rate_per_second_with_1_mol_per_L_of_etchant": {"ωB97M-V": 1.9, "PBE0-D3(BJ)": 1.2, "r²SCAN-D4": 2.9, "LC-ωPBE-D3(BJ)": -1.4, "ωB97M-V in C-PCM": -0.6}, "log10_of_the_dilute_rate_constant_from_the_separate_reactants_by_ωB97M-V_L_per_mol_s": 1.9}, {"celsius": 80, "barrier_by_ωB97M-V_kJ_per_mol": 71.5, "log10_of_the_rate_per_second_with_1_mol_per_L_of_etchant": {"ωB97M-V": 2.3, "PBE0-D3(BJ)": 1.7, "r²SCAN-D4": 3.1, "LC-ωPBE-D3(BJ)": -0.5, "ωB97M-V in C-PCM": 0.2}}], "another_path": {"mechanism": "associative: the centre takes a new group, and the bond breaks afterwards", "points": ["the reactants' complex", "saddle 1", "intermediate 1", {"point": "saddle 4", "what": "Between the two ends of its descents, Si2–Ge5 breaks and H18 moves from O7 to Ge5.", "unstable_mode_per_cm": "87i", "that_mode_mostly_changes": ["Ge5–H18", "Si2–Ge5"], "free_energy_at_25_C_kJ_per_mol": {"ωB97M-V": 64.2, "PBE0-D3(BJ)": 69.8, "r²SCAN-D4": 60.6, "LC-ωPBE-D3(BJ)": 83.5, "ωB97M-V in C-PCM": 82.9}, "energy_without_thermal_terms_by_ωB97M-V_kJ_per_mol": 13.0, "centre": "Si2", "centre's_charge": 1.6, "centre's_neighbours": [{"atoms": "Si2–Ge5", "group": "GeH₃, which leaves", "length_ang": 3.144, "bond_order": 0.26, "charge": -0.31}, {"atoms": "Si2–F1", "group": "F", "length_ang": 1.617, "bond_order": 0.62, "charge": -0.58, "hydrogen_bonds_accepted": 0, "angle_from_the_leaving_atom": 77}, {"atoms": "Si2–F3", "group": "F", "length_ang": 1.642, "bond_order": 0.58, "charge": -0.61, "hydrogen_bonds_accepted": 0, "angle_from_the_leaving_atom": 175}, {"atoms": "Si2–Ge4", "group": "GeH₃", "length_ang": 2.375, "bond_order": 0.93, "charge": 0.19, "angle_from_the_leaving_atom": 80}, {"atoms": "Si2–F6", "group": "F", "length_ang": 1.619, "bond_order": 0.62, "charge": -0.58, "hydrogen_bonds_accepted": 0, "angle_from_the_leaving_atom": 84}], "other_changing_bonds": [{"atoms": "Ge5–H18", "length_ang": 2.518, "bond_order": 0.06}], "other_imaginary_modes_counted_as_real_per_cm": ["15i"]}, "the products' complex"], "barrier_at_25_C_kJ_per_mol": {"ωB97M-V": 64.2, "PBE0-D3(BJ)": 69.8, "r²SCAN-D4": 60.6, "LC-ωPBE-D3(BJ)": 83.5, "ωB97M-V in C-PCM": 82.9}}, "other_minima": [{"point": "intermediate 3", "what": "an adduct", "molecules": "Ge₂SiH₇OF₂⁻ + HF + H₃O⁺ + H₂O", "free_energy_at_25_C_kJ_per_mol": {"ωB97M-V": 48.4, "PBE0-D3(BJ)": 46.5, "r²SCAN-D4": 38.9, "LC-ωPBE-D3(BJ)": 45.1, "ωB97M-V in C-PCM": 56.7}, "energy_without_thermal_terms_by_ωB97M-V_kJ_per_mol": -5.8, "centre": "Si2", "centre's_charge": 1.25, "centre's_neighbours": [{"atoms": "Si2–Ge5", "group": "GeH₃, which leaves", "length_ang": 2.402, "bond_order": 0.9, "charge": 0.14}, {"atoms": "Si2–F1", "group": "F", "length_ang": 1.741, "bond_order": 0.46, "charge": -0.66, "hydrogen_bonds_accepted": 0, "angle_from_the_leaving_atom": 90}, {"atoms": "Si2–F3", "group": "F", "length_ang": 1.791, "bond_order": 0.41, "charge": -0.62, "hydrogen_bonds_accepted": 1, "angle_from_the_leaving_atom": 92}, {"atoms": "Si2–Ge4", "group": "GeH₃", "length_ang": 2.399, "bond_order": 0.9, "charge": 0.15, "angle_from_the_leaving_atom": 124}, {"atoms": "Si2–O9", "group": "OH", "length_ang": 1.722, "bond_order": 0.63, "charge": -0.8, "hydrogen_bonds_accepted": 1, "angle_from_the_leaving_atom": 118}]}], "ways_into_side_wells": [{"from": "the reactants' complex", "to": "intermediate 3", "point": "saddle 5", "what": "Between the two ends of its descents, Si2–O9 forms and H20 moves from O9 to O8.", "unstable_mode_per_cm": "169i", "that_mode_mostly_changes": ["O9–H20", "O8–H20"], "free_energy_at_25_C_kJ_per_mol": {"ωB97M-V": 63.3, "PBE0-D3(BJ)": 61.7, "r²SCAN-D4": 58.1, "LC-ωPBE-D3(BJ)": 59.2, "ωB97M-V in C-PCM": 79.5}, "energy_without_thermal_terms_by_ωB97M-V_kJ_per_mol": 7.4, "centre": "Si2", "centre's_charge": 1.23, "centre's_neighbours": [{"atoms": "Si2–Ge5", "group": "GeH₃, which leaves", "length_ang": 2.4, "bond_order": 0.91, "charge": 0.16}, {"atoms": "Si2–F1", "group": "F", "length_ang": 1.722, "bond_order": 0.48, "charge": -0.65, "hydrogen_bonds_accepted": 0, "angle_from_the_leaving_atom": 92}, {"atoms": "Si2–F3", "group": "F", "length_ang": 1.654, "bond_order": 0.59, "charge": -0.6, "hydrogen_bonds_accepted": 0, "angle_from_the_leaving_atom": 116}, {"atoms": "Si2–Ge4", "group": "GeH₃", "length_ang": 2.4, "bond_order": 0.91, "charge": 0.15, "angle_from_the_leaving_atom": 125}, {"atoms": "Si2–O9", "group": "OH", "length_ang": 1.962, "bond_order": 0.39, "charge": -0.76, "hydrogen_bonds_accepted": 2, "angle_from_the_leaving_atom": 91}], "other_changing_bonds": [{"atoms": "O8–H20", "length_ang": 1.111, "bond_order": 0.52}, {"atoms": "O9–H20", "length_ang": 1.341, "bond_order": 0.31}]}], "net_reaction": {"about": "That bond's reaction with the neutral reagent, between separate molecules in the continuum with no explicit water, each at 1 mol/L but for water, which is pure. Against eight measured equilibria, ωB97M-V's net reactions are 28 kJ/mol (109%) too favourable for the four in which HF replaces a borate's OH, and 6 (47%) off on average for the rest. Against the NBS tables (Wagman et al., J. Phys. Chem. Ref. Data 11, Suppl. 2, 1982), ωB97M-V in SMD hydrates a lone HF 14 kJ/mol (43%) too weakly, and a water 4 kJ/mol (16%) too strongly, which by itself makes the side with HF too high.", "smiles": "F + F[Si](F)([GeH3])[GeH3] >> F[Si](F)(F)[GeH3] + [GeH4]", "free_energy_at_25_C_kJ_per_mol": {"ωB97M-V": -140.5, "PBE0-D3(BJ)": -122.6, "r²SCAN-D4": -139.1, "LC-ωPBE-D3(BJ)": -129.9, "CCSD(T)": -137.9, "ωB97M-V in C-PCM": -141.5}, "energy_without_thermal_terms_by_ωB97M-V_kJ_per_mol": -133.1}, "starts_in_the_search": 8667, "series": ["Si–GeH₃, with F or GeH₃ on the centre, in which what changes is the number of GeH₃ groups on the centre", "Si(GeH₃)–GeH₃, with H or F on the centre, in which what changes is the number of F groups on the centre", "Si(GeH₃)–GeH₃, with OH or F on the centre, in which what changes is the number of F groups on the centre", "MF₂ with two M′H₃ groups, one of which leaves, in which what changes is the elements M and M′", "Si(GeH₃)F₂–GeH₃ with each etchant"], "structures_ang": {"the separate cluster": ["F -2.031 0.444 -0.873", "Si -0.818 0.117 0.166", "F -1.579 0.070 1.608", "Ge 0.021 -2.073 -0.325", "Ge 0.701 1.970 0.179", "H -1.099 -3.116 -0.157", "H 0.538 -2.091 -1.774", "H 1.180 -2.392 0.636", "H -0.047 3.262 0.555", "H 1.813 1.694 1.206", "H 1.323 2.115 -1.221"], "the reactants' complex": ["F 0.935 0.459 3.027", "Si 0.771 1.016 1.494", "F 1.398 2.522 1.668", "Ge -1.573 1.312 1.112", "Ge 2.325 -0.206 0.144", "F 0.529 2.086 -1.229", "O -0.475 0.441 -2.708", "O -1.108 -1.827 -1.427", "O -0.364 -1.715 1.237", "H -2.352 0.738 2.315", "H -1.882 2.819 1.003", "H -2.053 0.611 -0.165", "H 2.947 -1.335 0.994", "H 3.453 0.740 -0.314", "H 1.663 -0.830 -1.091", "H 0.099 1.402 -1.839", "H -1.312 0.777 -3.066", "H -0.708 -0.400 -2.220", "H -0.835 -1.816 -0.479", "H -0.641 -2.583 -1.815", "H 0.288 -2.382 1.506", "H -1.103 -1.831 1.855"], "saddle 1": ["F 2.167 -0.218 0.050", "Si 1.419 1.063 0.759", "F 2.588 2.194 0.445", "Ge 1.429 0.904 3.142", "Ge -0.424 1.843 -0.550", "F -0.217 -0.655 1.217", "O -0.853 -2.088 -0.534", "O -2.985 -1.011 -1.692", "O 1.255 -1.831 -2.124", "H 2.445 1.894 3.753", "H 1.808 -0.523 3.581", "H 0.031 1.241 3.693", "H -1.703 1.924 0.301", "H -0.672 0.885 -1.731", "H -0.122 3.247 -1.118", "H -0.548 -1.384 0.333", "H -0.109 -2.035 -1.207", "H -1.669 -1.702 -0.972", "H -2.848 -0.049 -1.667", "H -3.806 -1.157 -1.195", "H 1.745 -1.213 -1.551", "H 1.067 -1.327 -2.931"], "intermediate 1": ["F 2.126 -0.363 0.048", "Si 1.208 0.788 0.838", "F 2.378 1.986 0.452", "Ge 1.517 0.998 3.205", "Ge -0.499 1.826 -0.492", "F 0.029 -0.565 1.212", "O -0.887 -2.081 -0.624", "O -2.906 -0.977 -1.753", "O 1.195 -1.897 -2.099", "H 2.583 2.045 3.604", "H 1.935 -0.351 3.837", "H 0.194 1.411 3.891", "H -1.896 1.720 0.161", "H -0.611 1.128 -1.870", "H -0.231 3.323 -0.770", "H -0.593 -1.502 0.147", "H -0.104 -2.046 -1.293", "H -1.703 -1.634 -1.061", "H -2.766 -0.015 -1.769", "H -3.728 -1.104 -1.251", "H 1.706 -1.312 -1.505", "H 1.054 -1.378 -2.908"], "saddle 2": ["F 2.457 -1.545 -0.524", "Si 1.489 -0.626 -1.441", "F 2.611 -0.195 -2.562", "Ge -0.240 -1.567 -2.767", "Ge -0.297 -1.648 0.902", "F 1.318 0.821 -0.742", "O -1.848 1.187 -0.292", "O 1.019 1.345 2.619", "O -0.652 2.705 1.319", "H 0.116 -1.542 -4.272", "H -0.449 -3.018 -2.307", "H -1.516 -0.749 -2.521", "H -0.024 -3.206 0.999", "H 0.495 -1.255 2.236", "H -1.744 -1.654 1.560", "H -1.159 2.084 0.641", "H -1.687 1.453 -1.212", "H -1.414 0.309 -0.203", "H 1.922 1.509 2.302", "H 0.858 0.390 2.458", "H -1.302 3.066 1.948", "H 0.045 2.134 1.859"], "intermediate 2": ["F 0.378 1.590 0.612", "Si 1.801 1.511 -0.125", "F 1.537 1.892 -1.662", "Ge 3.099 -0.435 0.279", "Ge -1.457 -1.407 1.917", "F 2.561 2.822 0.435", "O 0.230 -0.644 -1.195", "O -2.999 1.018 0.259", "O -1.764 0.800 -1.871", "H 2.284 -1.369 1.179", "H 4.399 0.001 0.974", "H 3.404 -1.090 -1.074", "H -0.258 -1.180 2.948", "H -1.965 -2.767 2.583", "H -0.527 -2.168 0.840", "H -0.064 -1.245 -0.474", "H -2.329 0.920 -0.955", "H -0.950 0.206 -1.649", "H -1.427 1.672 -2.142", "H -3.939 0.796 0.156", "H 0.599 -1.218 -1.885", "H -2.614 0.294 0.851"], "saddle 3": ["F 0.388 1.592 0.598", "Si 1.806 1.500 -0.147", "F 1.539 1.875 -1.686", "Ge 3.110 -0.437 0.273", "Ge -1.470 -1.400 1.891", "F 2.571 2.814 0.399", "O 0.258 -0.641 -1.191", "O -2.975 0.984 0.248", "O -1.786 0.832 -1.855", "H 2.299 -1.368 1.181", "H 4.409 0.006 0.965", "H 3.418 -1.104 -1.073", "H -0.325 -1.158 2.974", "H -2.041 -2.731 2.558", "H -0.506 -2.186 0.869", "H -0.038 -1.247 -0.477", "H -2.384 0.927 -0.846", "H -0.978 0.249 -1.661", "H -1.448 1.708 -2.109", "H -3.912 0.751 0.129", "H 0.641 -1.211 -1.877", "H -2.574 0.245 0.838"], "the products' complex": ["F 3.011 -1.679 -0.225", "Si 1.732 -0.663 -0.394", "F 1.025 -1.715 -1.531", "Ge 1.799 1.102 -2.002", "Ge -1.977 1.532 -0.042", "F 2.317 0.313 0.867", "O -0.090 -0.050 2.944", "O -1.713 -2.335 0.034", "O 0.394 -1.049 0.650", "H 2.129 2.484 -1.397", "H 2.880 0.798 -3.067", "H 0.459 1.226 -2.758", "H -2.883 2.713 -0.436", "H -2.031 0.459 -1.143", "H -2.473 0.931 1.286", "H -1.557 -3.148 -0.473", "H 0.248 -0.618 1.573", "H -0.749 0.655 2.832", "H -2.242 -1.768 -0.553", "H -0.532 2.026 0.126", "H 0.677 0.385 3.353", "H -0.424 -1.599 0.357"], "saddle 4": ["F -1.175 0.818 -3.280", "Si -0.056 1.095 -2.146", "F 0.848 2.178 -2.987", "Ge 1.524 -0.584 -1.577", "Ge -1.973 -0.977 -0.763", "F -0.655 2.132 -1.057", "O -0.470 0.840 1.683", "O -0.253 -1.536 2.543", "O 1.784 1.951 1.327", "H 1.608 -0.670 -0.047", "H 1.006 -1.914 -2.146", "H 2.920 -0.272 -2.163", "H -3.465 -0.669 -0.310", "H -2.320 -1.876 -2.019", "H -1.709 -2.179 0.255", "H 0.463 1.279 1.554", "H -0.352 -0.101 2.109", "H -0.843 0.660 0.781", "H -0.753 -1.717 3.356", "H -0.745 -1.995 1.832", "H 2.396 1.328 0.900", "H 2.220 2.209 2.156"], "intermediate 3": ["F 2.711 0.759 0.562", "Si 1.071 0.682 -0.019", "F -0.655 0.568 -0.482", "Ge 0.959 3.039 -0.451", "Ge 1.715 -0.946 -1.664", "F -2.496 -2.455 1.029", "O -2.001 -1.585 -1.108", "O -1.594 -0.561 2.457", "O 0.576 0.106 1.526", "H 0.578 3.321 -1.925", "H 2.280 3.798 -0.178", "H -0.137 3.713 0.412", "H 2.237 -2.236 -0.982", "H 2.880 -0.424 -2.540", "H 0.588 -1.379 -2.633", "H -1.403 -2.163 -1.613", "H -0.649 -0.252 2.020", "H -1.483 -0.755 -0.928", "H 1.291 0.009 2.175", "H -2.220 0.183 2.400", "H -1.978 -1.326 1.915", "H -2.269 -2.097 0.026"], "saddle 5": ["F 2.852 0.472 -0.863", "Si 1.191 0.052 -1.035", "F 1.434 -0.388 -2.610", "Ge 1.403 -1.623 0.670", "Ge 0.492 2.317 -0.661", "F -0.997 -2.875 -1.991", "O -0.793 0.659 2.599", "O -2.154 -0.254 0.617", "O -0.667 -0.513 -1.314", "H 0.102 -2.380 1.010", "H 2.461 -2.672 0.252", "H 1.915 -0.975 1.977", "H 0.666 2.685 0.833", "H 1.366 3.314 -1.459", "H -0.986 2.588 -1.022", "H -1.612 0.117 1.406", "H -1.088 -0.015 -2.036", "H -0.234 1.392 2.289", "H -0.859 -1.933 -1.716", "H -1.484 -0.358 -0.263", "H -2.841 0.402 0.404", "H -0.165 -0.013 2.914"]}, "run_times": ["search by a learned potential (OrbMol-v2) plus a model of solvation, 4 runs (11 to 22 atoms): 70 to 1,601 s each on 16 vCPUs (AMD EPYC).", "convergence of saddles, with the descents to their ends, by B3LYP-D4 in C-PCM water, in PySCF, 8 runs (22 atoms): 97 to 1,734 s each on 8 vCPUs (AMD EPYC, Intel Xeon).", "relaxation of the lowest candidates by B3LYP-D4 in C-PCM water, in PySCF, 7 runs (22 atoms): 189 to 577 s each on 8 vCPUs (AMD EPYC, Intel Xeon).", "vibrations by B3LYP-D4 in C-PCM water, in PySCF, 11 runs (22 atoms): 502 to 851 s each on 16 vCPUs (AMD EPYC, Intel Xeon).", "def2-TZVPD single points in PySCF, in four functionals in SMD water, and in ωB97M-V also in C-PCM and a vacuum, 17 runs (2 to 22 atoms): 11 to 927 s each on 4 vCPUs (AMD EPYC, Intel Xeon).", "relaxation of the lowest candidates by B3LYP-D4 in C-PCM water, in PySCF, 9 runs (2 to 11 atoms): 12 to 117 s each on 4 vCPUs (AMD EPYC, Intel Xeon).", "vibrations by B3LYP-D4 in C-PCM water, in PySCF, 6 runs (2 to 11 atoms): 7 to 388 s each on 4 vCPUs (AMD EPYC, Intel Xeon).", "search by a learned potential (OrbMol-v2) plus a model of solvation, 3 runs (2 to 8 atoms): 11 to 22 s each on 4 vCPUs (AMD EPYC)."]}